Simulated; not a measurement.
{"formula": "Na2O2", "space_group": "P-62m", "property": "relaxed structure and ground state", "method": {"name": "HSEsol", "program": "dft", "in_general": "The crystal is relaxed with density functional theory in a plane-wave PAW code, using HSEsol, a hybrid of PBEsol with a quarter of exact exchange at short range, with spin. DFT starts from a learned potential's guess (PET-MAD or PET-OMat) where that lies near the starting structure, and from the starting structure too where the guess goes far. A few collinear magnetic orders are tried wherever a moment survives, and the relaxation keeps the starting symmetry unless such an order lowers it. All this is at 0 K, for perfectly ordered crystals, without zero-point energy, spin–orbit coupling, a Hubbard U or long-range dispersion forces. Here r²SCAN relaxes each crystal first and searches its magnetic orders. HSEsol then relaxes it again on a coarser k-mesh, and its energy is corrected to the usual mesh by the change that r²SCAN shows between the two. In HSE06, where we tested it, that leaves an error of about 2 meV per atom in an insulator, and up to 20 in a metal. Where both functionals give a crystal no moments and a gap of over 0.15 eV, and r²SCAN shows that the coarser mesh displaces its structure, that is corrected in the same way.", "caveats": ["HSEsol keeps HSE06's screening length, which HSE06's authors chose partly by its agreement with 13 solids' measured band gaps, and this crystal may have been among them."]}, "notes": ["Its formula, as written here, counts as 2 formula units."], "structure": {"cell": {"a": 6.121, "c": 4.403}, "sites": [["Na", "3f", 0.2981, 0, 0], ["Na", "3g", 0.6323, 0, 0.5], ["O", "2e", 0, 0, 0.3324], ["O", "4h", "1/3", "2/3", 0.1694]], "relaxed_in": "HSEsol", "starting_structure": "a measured one from the Crystallography Open Database", "before_relaxation": {"space_group": "P-62m", "cell": {"a": 6.22, "c": 4.47}, "sites": [["Na", "3f", 0.276, 0, 0], ["Na", "3g", 0.634, 0, 0.5], ["O", "2e", 0, 0, 0.333], ["O", "4h", "1/3", "2/3", 0.167]]}}, "values": {"volume_Å3_per_atom": 11.9, "density_g_per_cm3": 2.72, "formation_energy_eV_per_atom": -1.103, "band_gap_eV": 4.03, "least_direct_gap_eV": 4.5, "magnetic_order": "none"}, "measured": ["Measured at an unlisted temperature: a = 6.220 Å and c = 4.470 Å (Tallman et al., Journal of the American Chemical Society 79, 2979, 1957; COD 4124685). The relaxed volume is 4.6% smaller. In the measured cell, the relaxed fractional coordinates put every atom within 0.14 Å of its measured place."], "notes_on_the_results": {"notes": ["Relaxed Na₂O₂ (its formula unit is taken as NaO): space group P-62m, 12 atoms in the primitive cell, 11.90 Å³ per atom, 2.72 g/cm³", "Neighbours: Na1 has 6 O (4 at 2.28 and 2 at 2.34 Å). Na2 has 6 O (2 at 2.37 and 4 at 2.43 Å). O1 has 1 O at 1.48 Å and 6 Na (3 at 2.34 and 3 at 2.37 Å). O2 has 1 O at 1.49 Å and 6 Na (3 at 2.28 and 3 at 2.43 Å). The shortest Na–Na distance is 3.00 Å.", "DFT ends in this structure both from the starting structure and from a learned potential's guess. Those two relaxations were in r²SCAN, from whose result HSEsol went on.", "Formation energy: −1.103 eV per atom, from bcc Na (space group Im-3m) and O₂ molecules.", "Magnetism: no moments.", "r²SCAN had relaxed the crystal to 12.13 Å³ per atom.", "Band gap (HSEsol): 4.03 eV, indirect, from Γ to A. The least direct gap is 4.50 eV, at A. On this structure r²SCAN's gap is 2.71 eV, and its least direct gap is 3.16 eV."]}, "run_times": {"this_calculation": ["r²SCAN single point, 5 runs (12 atoms): from 4 s (45 k-points) to 10 s (80 k-points, spin-polarised) on 4 vCPUs, summing to 39 s.", "r²SCAN relaxation, 2 runs (12 atoms, 80 k-points): 6 s (5 steps) and 13 s (7 steps) on 4 vCPUs.", "HSEsol relaxation (12 atoms, 45 k-points, 6 steps): 38 s on 16 vCPUs (AMD EPYC).", "r²SCAN single point with band energies, 2 runs (12 atoms, 80 k-points): 5 s (bands at 6 k-points) and 10 s (bands at 69 k-points) on 4 vCPUs (Intel Xeon).", "HSEsol single point with band energies (12 atoms, 80 k-points, bands at 1 k-point): 15 s on 16 vCPUs (Intel Xeon).", "Together these used 19 vCPU-minutes."]}}